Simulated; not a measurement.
{"material": "Ag(001) on Si₂N₂O(110) (sinoite structure)", "family": "metal films on covalent crystals", "design": {"metal": "Ag(001)", "substrate": "Si2N2O(110)"}, "interface": "Ag(001) on Si₂N₂O(110) (sinoite structure)", "metal_structure": "fcc", "model": "A clean film on a clean face, at 0 K. It is strained to a common cell with at least six of its atoms to a layer, and never to a smaller one or a multiple of that, even where the two lattices match, so it usually meets the face at many different sites. The work of adhesion is the work to part them, or twice the metal's surface energy if that is less. The contact angle follows from it by the Young–Dupré equation.", "method": "r²SCAN+rVV10 with PAW at 450 eV, in the DFT code. The learned potential PET-MAD searched for the face's reconstruction and the film's placing, and DFT relaxed the lowest that it found, with the ceramic's lower half held and the film's outer layers rigid. There is no dipole correction. Each material's crystal and surface energy, and an insulator's band edges, were calculated once beforehand, and aren't among this design's timed runs.", "check_against_measurements": {"summary": "This method failed its check. The work of adhesion was compared with published wetting, mostly read at second hand. Nearly all is of liquid drops, whose works were divided by 0.78, the median ratio of the liquids' measured tensions to the calculated surface energies. On 27 pairs, changes were 0.65 J/m² off, where 0.45 was allowed and predicting none gives 0.61, and the values were 0.7 J/m² too high on average, perhaps because the measured faces were oxidised. Changes of metal on one crystal were 0.44 off, against 0.70, and changes of crystal 0.92, against 0.36. The angle was not scored, and the height and the barrier are unchecked. Only six of the listed crystals were compared, and no film of Sb, Bi or a compound.", "properties": {}}, "known_limit": "The work to part is the strained film's, while the metal's surface energy is the unstrained one. The contact angle, the cap on the work of adhesion and any interface energy therefore mix the two, and may be biased where the strain changes the film's area by over 5%, as it does in this cell. The size of that bias wasn't calculated.", "work_of_adhesion_J_per_m2": 1.18, "work_to_part_J_per_m2": 1.18, "work_to_part_before_sides_relax_J_per_m2": 1.79, "work_to_part_by_PET_MAD_J_per_m2": 0.84, "given_back_as_sides_relax_J_per_m2": {"film": 0.07, "ceramic": 0.55}, "contact_angle_degrees": 95, "metal_surface_energy_J_per_m2": 1.29, "ceramic_surface_energy_mean_of_both_faces_J_per_m2": 2.17, "first_layer_above_highest_ceramic_atom_angstrom": 1.96, "first_layer_to_nearest_ceramic_atom": {"Ag–N": {"least_angstrom": 2.27, "mean_angstrom": 2.83, "film_atoms": 13, "film_atoms_near_the_least": 5, "near_means_within_angstrom": 0.35}, "Ag–Si": {"least_angstrom": 2.45, "mean_angstrom": 2.9, "film_atoms": 13, "film_atoms_near_the_least": 7, "near_means_within_angstrom": 0.35}, "Ag–O": {"least_angstrom": 2.66, "mean_angstrom": 3.29, "film_atoms": 13, "film_atoms_near_the_least": 3, "near_means_within_angstrom": 0.35}}, "in_the_top_angstrom_of_a_cell_of_the_bare_face": "1 N, 1 Si and 1 O", "area_angstrom2": 101.0, "film_principal_strains": [0.0033, -0.0674], "angle_as_laid_between_film_shortest_in_plane_bond_and_face_shortest_repeat_degrees": 35.6, "k_mesh": [3, 3, 1], "electron_barrier_with_HSE06_edges_eV": 4.24, "ceramic_HSE06_gap_on_its_mesh_eV": 6.68, "barrier_range_over_the_middle_atoms_eV": 0.36, "barrier_definition": "The bulk's HSE06 conduction edge, lined up on the electrostatic potential at the slab's middle atoms, less the slab's r²SCAN+rVV10 Fermi level. The range is the span of those atoms' line-ups. That span is between single sites of a thin, relaxed slab, and isn't the mean's error. In 173 test designs the innermost atoms alone moved the mean by at most about 0.25 eV.", "bulk_HSE06_and_r2SCAN_edges_seconds_on_16_CPUs": 11, "crystals": ["Si₂N₂O is indexed in Cmc21, with a = 8.867 Å, b = 5.481 Å, c = 4.845 Å, as DFT relaxed it. It started from the Crystallography Open Database's entry 2000185, which PET-MAD relaxed first."], "structure_relaxed_by_PET_MAD": {"cell_angstrom": [[9.69, 0.0, 0.0], [0.0, 10.424, 0.0], [0.0, 0.0, 27.24]], "elements": ["N", "N", "N", "N", "Si", "Si", "Si", "Si", "O", "O", "O", "O", "N", "N", "N", "N", "Si", "Si", "Si", "Si", "Si", "Si", "Si", "Si", "N", "N", "N", "N", "O", "O", "O", "O", "Si", "Si", "Si", "Si", "N", "N", "N", "N", "N", "N", "N", "N", "Si", "Si", "Si", "Si", "O", "O", "O", "O", "N", "N", "N", "N", "Si", "Si", "Si", "Si", "Si", "Si", "Si", "Si", "N", "N", "N", "N", "O", "O", "O", "O", "Si", "Si", "Si", "Si", "N", "N", "N", "N", "Ag", "Ag", "Ag", "Ag", "Ag", "Ag", "Ag", "Ag", "Ag", "Ag", "Ag", "Ag", "Ag", "Ag", "Ag", "Ag", "Ag", "Ag", "Ag", "Ag", "Ag", "Ag", "Ag", "Ag", "Ag", "Ag", "Ag", "Ag", "Ag", "Ag", "Ag", "Ag", "Ag", "Ag", "Ag", "Ag", "Ag", "Ag", "Ag", "Ag", "Ag", "Ag", "Ag", "Ag", "Ag", "Ag", "Ag", "Ag", "Ag", "Ag", "Ag", "Ag"], "positions_angstrom": [[0.734, 3.495, 5.5], [0.734, 8.707, 5.5], [5.579, 3.495, 5.5], [5.579, 8.707, 5.5], [2.236, 3.856, 5.913], [2.236, 9.068, 5.913], [7.081, 3.856, 5.913], [7.081, 9.068, 5.913], [2.818, 0.126, 6.029], [2.818, 5.338, 6.029], [7.663, 0.126, 6.029], [7.663, 5.338, 6.029], [3.185, 2.692, 6.653], [3.185, 7.904, 6.653], [8.03, 2.692, 6.653], [8.03, 7.904, 6.653], [4.88, 2.925, 6.9], [4.88, 8.137, 6.9], [0.035, 2.925, 6.9], [0.035, 8.137, 6.9], [2.43, 1.242, 7.186], [2.43, 6.454, 7.186], [7.275, 1.242, 7.186], [7.275, 6.454, 7.186], [0.75, 1.427, 7.472], [0.75, 6.64, 7.472], [5.595, 1.427, 7.472], [5.595, 6.64, 7.472], [0.222, 4.005, 8.137], [0.222, 9.217, 8.137], [5.067, 4.005, 8.137], [5.067, 9.217, 8.137], [4.843, 0.339, 8.589], [4.843, 5.551, 8.589], [9.688, 0.339, 8.589], [9.688, 5.551, 8.589], [3.167, 0.718, 8.65], [3.167, 5.931, 8.65], [8.012, 0.718, 8.65], [8.012, 5.931, 8.65], [0.75, 0.534, 10.122], [0.745, 5.745, 10.135], [5.6, 0.507, 10.123], [5.587, 5.741, 10.143], [2.425, 0.921, 10.194], [2.424, 6.126, 10.202], [7.264, 0.912, 10.199], [7.264, 6.123, 10.212], [2.652, 2.454, 10.667], [2.702, 7.644, 10.704], [7.439, 2.463, 10.644], [7.503, 7.643, 10.739], [3.163, 5.034, 11.314], [3.185, 10.255, 11.296], [8.011, 5.02, 11.323], [8.027, 10.253, 11.323], [4.861, 10.459, 11.599], [4.835, 5.271, 11.628], [0.021, 10.425, 11.581], [-0.002, 5.224, 11.598], [2.435, 3.554, 11.862], [2.464, 8.782, 11.859], [7.26, 3.541, 11.87], [7.306, 8.774, 11.917], [0.742, 3.779, 12.157], [0.769, 8.976, 12.098], [5.597, 3.848, 12.231], [5.62, 9.034, 12.198], [0.421, 1.125, 12.722], [0.342, 6.356, 12.745], [5.183, 1.212, 12.688], [5.116, 6.437, 12.753], [4.767, 2.7, 13.216], [4.79, 7.963, 13.268], [9.62, 2.626, 13.127], [9.71, 7.898, 13.207], [3.133, 3.034, 13.299], [3.159, 8.362, 13.348], [7.982, 2.873, 13.236], [8.084, 8.276, 13.346], [15.883, 4.584, 15.293], [10.017, 5.681, 15.347], [7.562, 6.998, 15.202], [13.786, 6.406, 15.463], [11.446, 8.026, 15.159], [9.123, 9.54, 15.33], [7.024, 11.361, 15.231], [15.314, 8.844, 15.483], [13.042, 10.354, 15.257], [10.768, 11.969, 15.34], [8.631, 3.286, 15.428], [14.439, 12.75, 15.644], [12.202, 3.982, 15.273], [6.696, 2.799, 17.584], [10.407, 3.618, 17.524], [8.13, 5.208, 17.46], [14.067, 4.384, 17.554], [11.862, 5.996, 17.475], [9.621, 7.59, 17.449], [7.423, 9.223, 17.569], [15.621, 6.786, 17.549], [13.326, 8.39, 17.523], [11.094, 9.96, 17.426], [8.896, 11.599, 17.47], [14.857, 10.772, 17.547], [12.551, 12.333, 17.573], [15.968, 4.78, 19.702], [10.005, 5.582, 19.702], [7.769, 7.186, 19.702], [13.732, 6.384, 19.702], [11.496, 7.988, 19.702], [9.26, 9.592, 19.702], [7.024, 11.195, 19.702], [15.223, 8.79, 19.702], [12.987, 10.394, 19.702], [10.751, 11.997, 19.702], [8.514, 3.177, 19.702], [14.478, 12.799, 19.702], [12.241, 3.979, 19.702], [6.651, 2.776, 21.74], [10.378, 3.578, 21.74], [8.142, 5.181, 21.74], [14.105, 4.38, 21.74], [11.869, 5.983, 21.74], [9.633, 7.587, 21.74], [7.396, 9.191, 21.74], [15.596, 6.785, 21.74], [13.36, 8.389, 21.74], [11.123, 9.992, 21.74], [8.887, 11.596, 21.74], [14.85, 10.794, 21.74], [12.614, 12.398, 21.74]]}, "structure_relaxed_by_DFT": {"cell_angstrom": [[9.69, 0.0, 0.0], [0.0, 10.424, 0.0], [0.0, 0.0, 27.24]], "elements": ["N", "N", "N", "N", "Si", "Si", "Si", "Si", "O", "O", "O", "O", "N", "N", "N", "N", "Si", "Si", "Si", "Si", "Si", "Si", "Si", "Si", "N", "N", "N", "N", "O", "O", "O", "O", "Si", "Si", "Si", "Si", "N", "N", "N", "N", "N", "N", "N", "N", "Si", "Si", "Si", "Si", "O", "O", "O", "O", "N", "N", "N", "N", "Si", "Si", "Si", "Si", "Si", "Si", "Si", "Si", "N", "N", "N", "N", "O", "O", "O", "O", "Si", "Si", "Si", "Si", "N", "N", "N", "N", "Ag", "Ag", "Ag", "Ag", "Ag", "Ag", "Ag", "Ag", "Ag", "Ag", "Ag", "Ag", "Ag", "Ag", "Ag", "Ag", "Ag", "Ag", "Ag", "Ag", "Ag", "Ag", "Ag", "Ag", "Ag", "Ag", "Ag", "Ag", "Ag", "Ag", "Ag", "Ag", "Ag", "Ag", "Ag", "Ag", "Ag", "Ag", "Ag", "Ag", "Ag", "Ag", "Ag", "Ag", "Ag", "Ag", "Ag", "Ag", "Ag", "Ag", "Ag", "Ag"], "positions_angstrom": [[0.734, 3.495, 5.5], [0.734, 8.707, 5.5], [5.579, 3.495, 5.5], [5.579, 8.707, 5.5], [2.236, 3.856, 5.913], [2.236, 9.068, 5.913], [7.081, 3.856, 5.913], [7.081, 9.068, 5.913], [2.818, 0.126, 6.029], [2.818, 5.338, 6.029], [7.663, 0.126, 6.029], [7.663, 5.338, 6.029], [3.185, 2.692, 6.653], [3.185, 7.904, 6.653], [8.03, 2.692, 6.653], [8.03, 7.904, 6.653], [4.88, 2.925, 6.9], [4.88, 8.137, 6.9], [0.035, 2.925, 6.9], [0.035, 8.137, 6.9], [2.43, 1.242, 7.186], [2.43, 6.454, 7.186], [7.275, 1.242, 7.186], [7.275, 6.454, 7.186], [0.75, 1.427, 7.472], [0.75, 6.64, 7.472], [5.595, 1.427, 7.472], [5.595, 6.64, 7.472], [0.222, 4.005, 8.137], [0.222, 9.217, 8.137], [5.067, 4.005, 8.137], [5.067, 9.217, 8.137], [4.843, 0.339, 8.589], [4.843, 5.551, 8.589], [9.688, 0.339, 8.589], [9.688, 5.551, 8.589], [3.167, 0.718, 8.65], [3.167, 5.931, 8.65], [8.012, 0.718, 8.65], [8.012, 5.931, 8.65], [0.752, 0.54, 10.119], [0.746, 5.758, 10.135], [5.598, 0.51, 10.125], [5.588, 5.748, 10.141], [2.427, 0.931, 10.192], [2.427, 6.137, 10.202], [7.263, 0.921, 10.197], [7.265, 6.135, 10.211], [2.667, 2.467, 10.65], [2.725, 7.652, 10.705], [7.44, 2.477, 10.628], [7.504, 7.658, 10.725], [3.164, 5.044, 11.312], [3.184, 10.269, 11.3], [8.013, 5.034, 11.325], [8.024, 10.262, 11.324], [4.863, 10.47, 11.606], [4.835, 5.283, 11.626], [0.022, 10.421, 11.572], [0.003, 5.231, 11.598], [2.438, 3.559, 11.848], [2.46, 8.794, 11.85], [7.266, 3.549, 11.858], [7.302, 8.78, 11.91], [0.744, 3.772, 12.132], [0.762, 8.962, 12.072], [5.603, 3.856, 12.223], [5.619, 9.039, 12.207], [0.42, 1.113, 12.717], [0.348, 6.344, 12.762], [5.185, 1.219, 12.698], [5.103, 6.443, 12.756], [4.771, 2.714, 13.219], [4.784, 7.97, 13.289], [9.636, 2.62, 13.118], [9.718, 7.897, 13.211], [3.134, 3.048, 13.29], [3.155, 8.404, 13.355], [7.998, 2.878, 13.219], [8.086, 8.27, 13.339], [15.861, 4.558, 15.26], [9.979, 5.645, 15.324], [7.526, 6.969, 15.156], [13.808, 6.422, 15.438], [11.436, 7.967, 15.133], [9.149, 9.565, 15.288], [7.02, 11.307, 15.246], [15.309, 8.851, 15.468], [12.983, 10.312, 15.209], [10.812, 12.06, 15.318], [8.574, 3.27, 15.398], [14.417, 12.7, 15.625], [12.268, 4.078, 15.241], [6.68, 2.786, 17.539], [10.396, 3.614, 17.454], [8.116, 5.206, 17.422], [14.071, 4.382, 17.507], [11.86, 5.987, 17.425], [9.62, 7.584, 17.389], [7.431, 9.233, 17.509], [15.62, 6.795, 17.504], [13.313, 8.379, 17.483], [11.096, 9.963, 17.368], [8.901, 11.597, 17.416], [14.837, 10.749, 17.506], [12.555, 12.33, 17.544], [15.962, 4.779, 19.625], [9.998, 5.581, 19.625], [7.762, 7.185, 19.625], [13.725, 6.383, 19.625], [11.489, 7.986, 19.625], [9.253, 9.59, 19.625], [7.017, 11.194, 19.625], [15.216, 8.788, 19.625], [12.98, 10.392, 19.625], [10.744, 11.996, 19.625], [8.508, 3.175, 19.625], [14.471, 12.798, 19.625], [12.235, 3.977, 19.625], [6.644, 2.774, 21.663], [10.371, 3.576, 21.663], [8.135, 5.18, 21.663], [14.098, 4.378, 21.663], [11.862, 5.982, 21.663], [9.626, 7.586, 21.663], [7.39, 9.189, 21.663], [15.589, 6.784, 21.663], [13.353, 8.387, 21.663], [11.116, 9.991, 21.663], [8.88, 11.595, 21.663], [14.843, 10.793, 21.663], [12.607, 12.397, 21.663]]}, "run_times": ["search of a film's placings with PET-MAD (132 atoms): 96 s on 16 vCPUs (AMD EPYC).", "r²SCAN+rVV10 relaxation of a slab, 5 runs (52 to 132 atoms): 32 to 337 s each on 16 vCPUs (AMD EPYC).", "r²SCAN+rVV10 levels of a slab (132 atoms): 107 s on 16 vCPUs (AMD EPYC)."]}